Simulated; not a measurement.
{"series": "Permittivity and gap: rutile TiO₂ with 1 Al for Ti in 8 formula units, made neutral, in the lowest arrangement found, stress-free", "what_changes": "what makes it neutral", "about": "These values are gathered from the members' own records, and the series may have further members that aren't given here. A pair of members is compared in the methods that have both. The methods disagree on it if two put it in opposite orders, each by more than any stated margin, and it's otherwise too close to tell if one is within that margin. Signs are counted likewise. A percentage is null where the mean size is within the margin. Agreement between methods doesn't show that they're right.", "quantities": [{"quantity": "1000 over the mean static permittivity", "methods_and_checks": ["DFT in VASP at 0 K, in small ordered cells, from structures that the learned potential PET-MAD proposed. Each functional has its own relaxations. A ferroelectric cell's permittivity is that of one frozen domain. So a dopant or strain that makes it more polar can lower it here, and yet raise it at room temperature, by bringing the Curie point nearer. No such permittivity has a check against measurements. Of the checks against measurements that bear on such cells, r²SCAN+rVV10 passed 1 and missed 3, as the members' records say. It missed the check of changes with doping and alloying. A doped cell is one arrangement in one shape of cell, either of which can decide the sign of a change. Undoped rutile TiO₂ is much too soft here. Its permittivity in r²SCAN+rVV10 is about 270 along a and 440 along c, against a measured 90 and 167 at room temperature, and 115 and 251 at 4 K (Samara and Peercy). So it probably turns polar too readily with strain or dopants. In PBEsol even the stress-free crystal distorts, by its vibration at (½, ½, ¼), which the real one doesn't."], "members": [{"member": "1 Cl for O", "note": "By formal charges, its ions' shifts give a polarisation in µC/cm² of 12.5 in r²SCAN+rVV10, 25.5 in PBEsol and 13.5 in the LDA. The rutile cell ends in another form in PBEsol than in r²SCAN+rVV10 and the LDA, so their values are for different structures, in which some distances differ by about 1.1 Å or more, even at one volume. Its own record lists a doubt.", "r²SCAN+rVV10": 5.4, "PBEsol": 14.5, "LDA": 6.9}, {"member": "1 F for O", "note": "By formal charges, its ions' shifts give a polarisation in µC/cm² of 9.2 in r²SCAN+rVV10, 10.3 in PBEsol and 9 in the LDA. Its own record lists a doubt.", "r²SCAN+rVV10": 11.0, "PBEsol": 8.9, "LDA": 10.5}, {"member": "1 P for Ti", "note": "As the cell repeats, its added P and Al atoms form endless sheets of sites under 4.7 Å apart. By formal charges, its ions' shifts give a polarisation in µC/cm² of 28.5 in r²SCAN+rVV10, 28.1 in PBEsol and 28 in the LDA. Its own record lists a doubt.", "r²SCAN+rVV10": 24.8, "PBEsol": 22.6, "LDA": 24.0}, {"member": "1 Sb for Ti", "note": "By formal charges, its ions' shifts give a polarisation in µC/cm² of 5.9 in r²SCAN+rVV10, 6.4 in PBEsol and 5.8 in the LDA. Its own record lists a doubt.", "r²SCAN+rVV10": 4.9, "PBEsol": 6.1, "LDA": 9.9}, {"member": "1 Ta for Ti", "note": "As the cell repeats, its added Al and Ta atoms form endless rows of sites under 4.7 Å apart. By formal charges, its ions' shifts give a polarisation in µC/cm² of 6.6 in r²SCAN+rVV10, 7.4 in PBEsol and 6.7 in the LDA. Its own record lists a doubt.", "r²SCAN+rVV10": 9.4, "PBEsol": 8.4, "LDA": 9.5}, {"member": "1 V for Ti", "note": "By formal charges, its ions' shifts give a polarisation in µC/cm² of 11.9 in r²SCAN+rVV10, 12.2 in PBEsol and 12.1 in the LDA. Its own record lists a doubt.", "r²SCAN+rVV10": 17.5, "PBEsol": 16.9, "LDA": 15.5}, {"member": "1 interstitial H", "note": "By formal charges, its ions' shifts give a polarisation in µC/cm² of 10.6 in r²SCAN+rVV10, 11.9 in PBEsol and 8.9 in the LDA.", "r²SCAN+rVV10": 10.3, "PBEsol": 8.3, "LDA": 8.4}, {"member": "1 interstitial Li", "note": "By formal charges, its ions' shifts give a polarisation in µC/cm² of 6.1 in r²SCAN+rVV10, 6.4 in PBEsol and 6.3 in the LDA. Its own record lists a doubt.", "r²SCAN+rVV10": 13.3, "PBEsol": 12.5, "LDA": 11.7}], "agreement": {"margin": 0.4, "all methods": {"on_each_member's_sign": {"agree": 8, "disagree": 0}, "on_each_pair's_order": {"agree": 20, "disagree": 7, "too_close_to_tell": 1}}, "PBEsol against r²SCAN+rVV10": {"on_each_member's_sign": {"agree": 8, "disagree": 0}, "on_each_pair's_order": {"agree": 23, "disagree": 4, "too_close_to_tell": 1}, "mean_difference": 0.2, "mean_absolute_difference_as_percent_of_the_mean_size": 19.7, "mean_absolute_difference_in_changes_between_members_as_percent_of_their_mean_size": 47.1}, "LDA against r²SCAN+rVV10": {"on_each_member's_sign": {"agree": 8, "disagree": 0}, "on_each_pair's_order": {"agree": 24, "disagree": 3, "too_close_to_tell": 1}, "mean_difference": -0.025, "mean_absolute_difference_as_percent_of_the_mean_size": 13.9, "mean_absolute_difference_in_changes_between_members_as_percent_of_their_mean_size": 33.6}}}, {"quantity": "the permittivity between fields of ±1 MV/cm along the most polarisable axis", "methods_and_checks": ["DFT in VASP at 0 K, in small ordered cells, from structures that the learned potential PET-MAD proposed. Each functional has its own relaxations. Of the checks against measurements that bear on such cells, r²SCAN+rVV10 passed none and missed 1, as the members' records say. A doped cell is one arrangement in one shape of cell, either of which can decide the sign of a change."], "members": [{"member": "1 Cl for O", "note": "The rutile cell ends in another form in PBEsol than in r²SCAN+rVV10 and the LDA, so their values are for different structures, in which some distances differ by about 1.1 Å or more, even at one volume. Its own record lists a doubt.", "r²SCAN+rVV10": 139.0, "PBEsol": 82.0, "LDA": 136.0}, {"member": "1 F for O", "note": "Its own record lists a doubt.", "r²SCAN+rVV10": 111.0, "PBEsol": 144.0, "LDA": 108.0}, {"member": "1 P for Ti", "note": "As the cell repeats, its added P and Al atoms form endless sheets of sites under 4.7 Å apart. Its own record lists a doubt.", "r²SCAN+rVV10": 47.9, "PBEsol": 51.8, "LDA": 50.6}, {"member": "1 Sb for Ti", "note": "Its own record lists a doubt.", "r²SCAN+rVV10": 102.0, "PBEsol": 139.0, "LDA": 95.7}, {"member": "1 Ta for Ti", "note": "As the cell repeats, its added Al and Ta atoms form endless rows of sites under 4.7 Å apart. The field switches it in the LDA. Its own record lists a doubt.", "r²SCAN+rVV10": 115.0, "PBEsol": 123.0, "LDA": 147.0}, {"member": "1 V for Ti", "note": "Its own record lists a doubt.", "r²SCAN+rVV10": 63.0, "PBEsol": 69.7, "LDA": 68.0}, {"member": "1 interstitial H", "r²SCAN+rVV10": 118.0, "PBEsol": 153.0, "LDA": 117.0}, {"member": "1 interstitial Li", "note": "Its own record lists a doubt.", "r²SCAN+rVV10": 100.0, "PBEsol": 116.0, "LDA": 106.0}], "agreement": {"margin": 3.5, "all methods": {"on_each_member's_sign": {"agree": 8, "disagree": 0}, "on_each_pair's_order": {"agree": 18, "disagree": 9, "too_close_to_tell": 1}}, "PBEsol against r²SCAN+rVV10": {"on_each_member's_sign": {"agree": 8, "disagree": 0}, "on_each_pair's_order": {"agree": 19, "disagree": 7, "too_close_to_tell": 2}, "mean_difference": 10.3, "mean_absolute_difference_as_percent_of_the_mean_size": 24.7, "mean_absolute_difference_in_changes_between_members_as_percent_of_their_mean_size": 93.1}, "LDA against r²SCAN+rVV10": {"on_each_member's_sign": {"agree": 8, "disagree": 0}, "on_each_pair's_order": {"agree": 24, "disagree": 1, "too_close_to_tell": 3}, "mean_difference": 4.05, "mean_absolute_difference_as_percent_of_the_mean_size": 7.4, "mean_absolute_difference_in_changes_between_members_as_percent_of_their_mean_size": 35.3}}}, {"quantity": "the gap, in eV", "methods_and_checks": ["DFT in VASP at 0 K, in small ordered cells, from structures that the learned potential PET-MAD proposed. Each functional has its own relaxations, but for the hybrids and any G₀W₀, which are on the r²SCAN+rVV10 structures. Of the checks against measurements that bear on such cells, HSE06 passed 1 and missed none, as the members' records say. A doped cell is one arrangement in one shape of cell, either of which can decide the sign of a change."], "members": [{"member": "1 Cl for O", "note": "The rutile cell ends in another form in PBEsol than in r²SCAN+rVV10 and the LDA, so their values are for different structures, in which some distances differ by about 1.1 Å or more, even at one volume. Its own record lists a doubt.", "r²SCAN+rVV10": 2.26, "PBEsol": 2.13, "LDA": 1.83, "HSE06": 3.43, "dielectric-dependent hybrid": 3.18}, {"member": "1 F for O", "note": "Its own record lists a doubt.", "r²SCAN+rVV10": 2.43, "PBEsol": 2.07, "LDA": 2.04, "HSE06": 3.65, "dielectric-dependent hybrid": 3.45}, {"member": "1 P for Ti", "note": "As the cell repeats, its added P and Al atoms form endless sheets of sites under 4.7 Å apart. Its own record lists a doubt.", "r²SCAN+rVV10": 2.74, "PBEsol": 2.37, "LDA": 2.31, "HSE06": 3.99, "dielectric-dependent hybrid": 3.95}, {"member": "1 Sb for Ti", "note": "Its own record lists a doubt.", "r²SCAN+rVV10": 2.28, "PBEsol": 1.84, "LDA": 1.83, "HSE06": 3.49, "dielectric-dependent hybrid": 3.3}, {"member": "1 Ta for Ti", "note": "As the cell repeats, its added Al and Ta atoms form endless rows of sites under 4.7 Å apart. Its own record lists a doubt.", "r²SCAN+rVV10": 2.35, "PBEsol": 1.99, "LDA": 1.94, "HSE06": 3.56, "dielectric-dependent hybrid": 3.33}, {"member": "1 V for Ti", "note": "Its own record lists a doubt.", "r²SCAN+rVV10": 1.9, "PBEsol": 1.67, "LDA": 1.58, "HSE06": 3.01, "dielectric-dependent hybrid": 2.85}, {"member": "1 interstitial H", "r²SCAN+rVV10": 2.51, "PBEsol": 2.15, "LDA": 2.15, "HSE06": 3.72, "dielectric-dependent hybrid": 3.49}, {"member": "1 interstitial Li", "note": "Its own record lists a doubt.", "r²SCAN+rVV10": 2.5, "PBEsol": 2.13, "LDA": 2.08, "HSE06": 3.72, "dielectric-dependent hybrid": 3.51}], "agreement": {"margin": 0.02, "all methods": {"on_each_member's_sign": {"agree": 8, "disagree": 0}, "on_each_pair's_order": {"agree": 22, "disagree": 3, "too_close_to_tell": 3}}, "PBEsol against r²SCAN+rVV10": {"on_each_member's_sign": {"agree": 8, "disagree": 0}, "on_each_pair's_order": {"agree": 22, "disagree": 2, "too_close_to_tell": 4}, "mean_difference": -0.328, "mean_absolute_difference_as_percent_of_the_mean_size": 13.8, "mean_absolute_difference_in_changes_between_members_as_percent_of_their_mean_size": 36.8}, "LDA against r²SCAN+rVV10": {"on_each_member's_sign": {"agree": 8, "disagree": 0}, "on_each_pair's_order": {"agree": 26, "disagree": 0, "too_close_to_tell": 2}, "mean_difference": -0.401, "mean_absolute_difference_as_percent_of_the_mean_size": 16.9, "mean_absolute_difference_in_changes_between_members_as_percent_of_their_mean_size": 17.7}, "HSE06 against r²SCAN+rVV10": {"on_each_member's_sign": {"agree": 8, "disagree": 0}, "on_each_pair's_order": {"agree": 26, "disagree": 0, "too_close_to_tell": 2}, "mean_difference": 1.2, "mean_absolute_difference_as_percent_of_the_mean_size": 50.6, "mean_absolute_difference_in_changes_between_members_as_percent_of_their_mean_size": 16.0}, "dielectric-dependent hybrid against r²SCAN+rVV10": {"on_each_member's_sign": {"agree": 8, "disagree": 0}, "on_each_pair's_order": {"agree": 26, "disagree": 0, "too_close_to_tell": 2}, "mean_difference": 1.01, "mean_absolute_difference_as_percent_of_the_mean_size": 42.6, "mean_absolute_difference_in_changes_between_members_as_percent_of_their_mean_size": 32.1}}}]}